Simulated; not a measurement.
{"material": "amorphous Si₅₀H₃₈C₁₂ at 1.749 g/cm³", "family": "covalent amorphous films", "design": {"base": "Si", "second": "H", "second_percent": 38, "third": "C", "third_percent": 12, "fourth": null, "fourth_percent": 0, "packing": 81}, "nominal_atomic_percent": {"C": 12.0, "H": 38.0, "Si": 50.0}, "method": "One cell of this glass, which learned potentials quenched from the melt and DFT then relaxed. One cell's values scatter about the glass's. Springs hindered gas molecules from forming while it was hot, and where there is Si they also hinder any O from bonding to C or H. The density is an input. So fast a quench leaves far more dangling bonds than a real film has, and the composition may really crystallise or unmix. VASP then calculated the cells in r²SCAN+rVV10 at one k-point, without spin. A cell counts as relaxed if no force is over 0.15 eV/Å. A learned potential proposes how the ions follow a strain or a field, and directions in which it slides are pinned. That can leave one cell's modulus a fifth too high. The moduli are Voigt's averages, an upper bound. Neighbours are counted within 0.4 Å of the sum of their covalent radii but not across four-membered rings, and their means are over the atoms other than hydrogen. The mean bond length averages each kind of bond's median, and leaves out bonds to hydrogen. The formation energy is from the elements' crystals and molecules, whose runs had their own cutoff and k-meshes, with no correction. The electrons' responses are plain r²SCAN's. The spectrum is of independent electrons on a finer mesh, with the empty bands raised by HSE06's shift. The index is at 633 nm, from ε∞ in a finite field, with that spectrum's dispersion. A defect's absorption can pull a cell's index below √ε∞.", "check_against_measurements": {"summary": "Against measurements on deposited films, at their measured densities, this method's mean error, and its root-mean-square error in a change, were: Young's modulus 15% high and 31% (9 cases, and 4 with no value); index 31% high and 76% (10 cases, and 7 with no value); dielectric constant κ 4% low and 23% (13 cases, and 1 with no value). Over amorphous materials of all sorts, they were 1% high and 2% for 50 bond lengths, and 1% high and 13% for 53 coordination numbers. The index did no better than predicting no change. No formation energy or thermal conductivity was compared.", "properties": {"Young's modulus": {"bar": "missed, with an error in a change of 31%, against a bar of 22% and 143% for predicting no change", "least_change_taken_as_resolved": "37%"}, "dielectric constant κ": {"bar": "missed, with an error in a change of 23%, against a bar of 15% and 40% for predicting no change", "least_change_taken_as_resolved": "27%"}, "mean bond length": {"bar": "missed, with an error in a change of 2.7% among films, against a bar of 2% and 22% for predicting no change", "least_change_taken_as_resolved": "4%"}, "mean coordination number": {"bar": "missed, with an error in a change of 13% (15% among films), against a bar of 10% and 69% for predicting no change", "least_change_taken_as_resolved": "17%"}}, "failed": {"refractive index": "an error in a change of 76%, against a bar of 3.5% and 18% for predicting no change"}}, "caution": "Some of these results are doubtful; see the notes after them.", "atoms_in_the_cell": {"C": 16, "H": 52, "Si": 68}, "density_g_per_cm3": 1.749, "youngs_modulus_gpa": 53.499, "mean_coordination": 3.976, "mean_bond_length_angstrom": 2.306, "formation_energy_ev_per_atom": 0.113, "pressure_gpa": -0.642, "bulk_modulus_gpa": 33.239, "shear_modulus_gpa": 21.717, "hse06_gap_between_levels_at_gamma_ev": 0.643, "failures": ["It gave no response to a field. Its ε∞ was very uneven or far too large, as a level in the gap can make it, and is left out."], "structure_from_the_learned_potential": {"cubic_cell_side_angstrom": 12.694, "positions_angstrom": {"C": [[2.567, 8.361, 12.567], [1.574, 2.923, 8.913], [12.178, 0.836, 10.658], [1.323, 5.522, 6.4], [2.355, 9.303, 10.156], [12.469, 12.522, 7.286], [0.204, 6.768, 1.591], [1.907, 8.595, 11.408], [0.722, 10.208, 6.957], [3.396, 8.079, 6.238], [12.284, 5.711, 9.646], [11.703, 4.904, 3.741], [11.234, 9.571, 11.652], [12.008, 4.319, 0.705], [12.537, 11.101, 7.819], [1.675, 11.925, 1.446]], "H": [[2.133, 3.815, 8.636], [1.284, 0.202, 1.745], [0.926, 8.131, 11.295], [11.769, 9.151, 12.507], [0.248, 0.768, 9.889], [3.969, 7.339, 5.68], [2.105, 2.043, 8.552], [1.503, 2.506, 4.871], [1.549, 9.291, 9.422], [2.382, 8.116, 5.848], [11.254, 3.545, 0.808], [11.068, 0.293, 0.36], [0.272, 6.543, 9.46], [11.747, 12.544, 10.833], [3.764, 8.566, 3.477], [2.668, 12.048, 1.017], [11.523, 10.688, 7.871], [11.389, 1.521, 10.341], [0.534, 6.274, 6.426], [3.379, 7.811, 7.294], [1.987, 11.898, 11.035], [0.023, 4.015, 12.626], [12.626, 1.199, 11.582], [12.26, 4.595, 4.628], [12.471, 12.082, 3.882], [11.971, 9.857, 10.897], [0.764, 9.183, 7.33], [11.443, 5.951, 3.922], [0.167, 4.879, 10.05], [0.754, 0.315, 7.331], [11.76, 0.439, 7.848], [11.921, 2.316, 5.834], [11.591, 7.811, 7.555], [1.747, 10.589, 6.912], [1.847, 5.582, 5.445], [0.347, 10.166, 5.93], [12.163, 12.518, 6.24], [10.728, 10.483, 11.977], [1.483, 2.864, 9.996], [0.894, 4.529, 6.529], [3.863, 9.057, 6.126], [2.122, 12.123, 4.798], [0.293, 7.833, 4.152], [0.582, 2.953, 8.463], [2.109, 1.6, 12.431], [1.012, 11.48, 0.704], [0.797, 9.313, 2.366], [11.867, 5.395, 8.689], [0.213, 11.116, 8.85], [3.195, 8.75, 9.713], [1.729, 11.276, 2.317], [2.032, 5.715, 7.205]], "Si": [[9.091, 4.891, 11.533], [9.515, 0.335, 4.861], [10.966, 6.214, 10.882], [9.314, 2.466, 2.038], [7.67, 5.368, 9.685], [5.764, 0.309, 11.883], [12.561, 8.233, 2.782], [6.659, 0.895, 6.373], [2.348, 3.838, 2.177], [8.582, 3.087, 9.428], [7.248, 3.22, 7.057], [9.514, 3.71, 7.361], [4.287, 8.998, 0.324], [6.658, 3.025, 4.715], [6.89, 8.422, 2.93], [6.735, 8.961, 8.972], [5.152, 1.615, 0.999], [5.476, 4.775, 7.069], [6.951, 1.572, 8.756], [10.3, 0.36, 1.639], [4.725, 9.295, 2.608], [10.133, 8.021, 7.329], [5.714, 10.842, 7.857], [9.982, 8.346, 10.924], [6.397, 0.115, 2.392], [2.78, 2.489, 4.089], [11.057, 11.863, 3.455], [3.385, 0.172, 4.514], [4.457, 3.153, 5.637], [4.991, 1.287, 9.932], [10.447, 2.398, 5.614], [7.689, 12.083, 8.12], [5.045, 11.393, 3.658], [9.468, 9.172, 5.405], [11.482, 6.11, 0.453], [9.104, 9.282, 9.014], [0.168, 4.904, 2.24], [8.13, 0.36, 11.842], [5.109, 5.016, 9.382], [5.921, 7.034, 10.037], [7.85, 1.414, 3.561], [8.257, 11.92, 1.213], [4.294, 0.913, 6.562], [5.953, 7.428, 12.325], [7.116, 6.29, 6.105], [5.668, 5.54, 0.983], [8.531, 11.316, 6.052], [10.483, 9.521, 3.234], [6.982, 10.064, 10.998], [3.579, 5.793, 2.043], [4.908, 10.856, 11.733], [8.646, 11.463, 10.131], [8.488, 2.766, 12.468], [7.937, 4.975, 4.288], [6.281, 10.653, 5.575], [7.411, 6.178, 2.371], [8.204, 8.373, 12.493], [3.1, 2.59, 0.261], [6.234, 3.449, 0.027], [8.858, 6.009, 7.66], [3.017, 11.08, 10.342], [3.991, 12.33, 8.576], [8.562, 9.631, 1.764], [4.547, 3.332, 11.035], [10.08, 3.892, 3.807], [1.983, 6.993, 1.005], [9.108, 6.313, 0.752], [7.21, 8.501, 5.22]]}}, "structure_relaxed_by_dft": {"cubic_cell_side_angstrom": 12.694, "positions_angstrom": {"C": [[2.601, 8.324, 12.591], [1.577, 2.95, 8.859], [12.091, 0.968, 10.583], [1.298, 5.534, 6.345], [2.37, 9.208, 10.158], [12.438, 12.459, 7.288], [0.271, 6.747, 1.684], [1.914, 8.553, 11.437], [0.771, 10.185, 6.925], [3.438, 8.113, 6.227], [12.292, 5.789, 9.718], [11.727, 4.825, 3.78], [11.206, 9.717, 11.709], [12.076, 4.321, 0.716], [12.532, 11.025, 7.787], [1.621, 11.943, 1.415]], "H": [[2.156, 3.834, 8.588], [1.273, 0.23, 1.746], [0.901, 8.142, 11.37], [11.696, 9.334, 12.613], [0.198, 0.815, 9.86], [4.07, 7.39, 5.709], [2.077, 2.059, 8.474], [1.506, 2.451, 4.862], [1.59, 9.107, 9.398], [2.442, 8.1, 5.787], [11.319, 3.539, 0.759], [11.071, 0.274, 0.378], [0.31, 6.594, 9.506], [11.537, 0.038, 10.718], [3.722, 8.598, 3.445], [2.602, 12.042, 0.945], [11.528, 10.577, 7.791], [11.411, 1.743, 10.217], [0.484, 6.262, 6.382], [3.38, 7.855, 7.287], [1.837, 11.81, 10.973], [0.119, 4.066, 12.636], [12.517, 1.277, 11.539], [12.277, 4.457, 4.653], [12.433, 12.054, 3.959], [11.985, 9.973, 10.981], [0.824, 9.145, 7.26], [11.503, 5.876, 4.008], [0.152, 4.936, 10.118], [0.714, 0.274, 7.353], [11.71, 0.351, 7.856], [11.875, 2.264, 5.885], [11.615, 7.853, 7.609], [1.789, 10.592, 6.931], [1.8, 5.604, 5.377], [0.433, 10.175, 5.881], [12.139, 12.475, 6.236], [10.681, 10.642, 11.974], [1.503, 2.876, 9.945], [0.901, 4.528, 6.484], [3.867, 9.111, 6.121], [2.076, 12.114, 4.679], [0.253, 7.793, 4.249], [0.577, 3.018, 8.429], [2.124, 1.586, 12.392], [0.913, 11.533, 0.691], [0.874, 9.292, 2.513], [11.838, 5.485, 8.771], [0.175, 11.018, 8.834], [3.258, 8.68, 9.776], [1.691, 11.277, 2.275], [2.015, 5.753, 7.136]], "Si": [[9.143, 5.055, 11.71], [9.47, 0.352, 4.839], [11.002, 6.329, 10.979], [9.293, 2.505, 1.961], [7.787, 5.4, 9.77], [5.803, 0.283, 11.831], [12.596, 8.218, 2.862], [6.564, 0.848, 6.295], [2.386, 3.804, 2.17], [8.442, 3.022, 9.634], [7.211, 3.176, 6.957], [9.439, 3.628, 7.5], [4.326, 9.011, 0.307], [6.617, 3.016, 4.647], [6.877, 8.412, 2.957], [6.75, 8.956, 8.954], [5.204, 1.613, 0.938], [5.482, 4.764, 7.068], [6.859, 1.579, 8.686], [10.309, 0.386, 1.657], [4.72, 9.318, 2.608], [10.157, 8.031, 7.355], [5.736, 10.823, 7.86], [9.986, 8.435, 11.01], [6.398, 0.099, 2.337], [2.79, 2.47, 4.078], [11.036, 11.863, 3.467], [3.359, 0.16, 4.497], [4.436, 3.136, 5.638], [4.952, 1.269, 9.922], [10.398, 2.388, 5.674], [7.672, 12.135, 8.014], [5.059, 11.408, 3.656], [9.483, 9.121, 5.396], [11.536, 6.122, 0.518], [9.09, 9.257, 9.061], [0.214, 4.862, 2.29], [8.178, 0.286, 11.849], [5.175, 5.015, 9.413], [6.006, 7.034, 10.081], [7.835, 1.432, 3.487], [8.286, 11.883, 1.233], [4.213, 0.889, 6.565], [6.014, 7.441, 12.355], [7.16, 6.26, 6.146], [5.754, 5.498, 0.944], [8.543, 11.284, 5.994], [10.503, 9.487, 3.237], [6.915, 10.071, 10.994], [3.648, 5.735, 2.001], [4.833, 10.887, 11.682], [8.525, 11.462, 10.049], [8.556, 2.772, 12.23], [7.95, 4.954, 4.311], [6.292, 10.626, 5.562], [7.444, 6.166, 2.41], [8.215, 8.366, 12.534], [3.124, 2.557, 0.243], [6.301, 3.421, 12.64], [8.9, 5.982, 7.711], [2.925, 11.037, 10.311], [3.984, 12.274, 8.578], [8.562, 9.608, 1.794], [4.549, 3.317, 11.031], [10.069, 3.849, 3.813], [2.031, 6.961, 1.035], [9.219, 6.399, 0.922], [7.216, 8.458, 5.245]]}}, "notes_on_the_results": {"known_limit": "A later test found that the cells of amorphous Si₅₀H₃₈C₁₂ at 1.749 g/cm³ (a packing of 81) have partly unmixed. On average, Si is 93% of the atoms in a cell's richer half and 20% in the other, where a random mix would give about 57% and 43%. The means over the cells may therefore depend on their size, and needn't be a uniform film's. "}, "run_times": ["melt and quenches on learned NEPs in LAMMPS, and an anneal on PET-MAD-S 1.6, 6 runs (136 to 138 atoms): 4,383 to 6,605 s each on 4 vCPUs (AMD EPYC, Intel Xeon).", "r²SCAN+rVV10 relaxation in VASP, 4 runs (136 to 138 atoms): 490 to 1,018 s each on 16 vCPUs (AMD EPYC).", "r²SCAN response to a field in VASP, with no result: 166 s on 16 vCPUs (AMD EPYC).", "r²SCAN+rVV10 elastic constants in VASP, 4 runs (136 to 138 atoms): 862 to 1,173 s each on 16 vCPUs (AMD EPYC, Intel Xeon).", "HSE06 levels in VASP, 3 runs (136 to 138 atoms): 111 to 164 s each on 16 vCPUs (AMD EPYC).", "r²SCAN optical spectrum in VASP, 3 runs (136 to 138 atoms): 745 to 926 s each on 16 vCPUs (AMD EPYC).", "r²SCAN response to a field in VASP, 2 runs (136 to 138 atoms): 2,534 to 2,634 s each on 16 vCPUs (AMD EPYC).", "r²SCAN+rVV10 force constants in VASP, 2 runs (136 to 138 atoms): 581 to 1,079 s each on 16 vCPUs (AMD EPYC, Intel Xeon)."]}